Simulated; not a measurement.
{"formula": "RbBiBe2Cl8", "space_group": "R-3", "property": "band gap", "method": {"name": "HSE06, without phonons or spin–orbit coupling, but for the values that name the coupling", "program": "dft", "known_error": "In our tests on 56 compounds of Tl, Pb or Bi, HSE06 without spin–orbit coupling missed the measured gap by 0.5 eV on average, and was usually too wide."}, "notes": ["The change that spin–orbit coupling makes to the gap is from HSE06 made self-consistent with it.", "In our tests on 16 gaps under 4 eV, HSE06 with the coupling was 0.2 eV narrower than measured on average, and it can be 1 eV narrower in an ionic crystal.", "Coordinates of k are in the reciprocal axes of the conventional cell."], "values": {"band_gap_eV": 4.55, "gap_type": "indirect", "valence_top_at": "zone-boundary point k = (0, 0.5, 1)", "conduction_bottom_at": "zone-boundary point k = (0.5, 0, 0.5)", "least_direct_gap_eV": 4.59, "least_direct_gap_at": "zone-boundary point k = (0, 0.5, 1)", "band_gap_with_spin_orbit_eV": 3.32, "least_direct_gap_with_spin_orbit_eV": 3.41}, "structure": {"cell": {"a": 6.155, "c": 26.958}, "sites": [["Rb", "3a", 0, 0, 0], ["Bi", "3b", 0, 0, 0.5], ["Be", "6c", 0, 0, 0.2532], ["Cl", "6c", 0, 0, 0.3248], ["Cl", "18f", 0.0209, 0.3238, 0.774]], "relaxed_in": "r²SCAN+rVV10", "starting_structure": "a calculated one from the Alexandria database"}, "ground_state": {"method": "r²SCAN+rVV10", "program": "dft", "energy_above_hull_meV_per_atom": 25, "band_gap_eV": 3.83, "band_gap_with_spin_orbit_eV": 2.65, "magnetic_order": "none"}, "run_times": {"this_property": ["HSE06 single point with band energies, 2 runs (12 atoms): 14 s (16 k-points, bands at 2 k-points) and 25 s (25 k-points, bands at 4 k-points) on 16 vCPUs (Intel Xeon).", "HSE06+SOC single point with band energies (12 atoms, 16 k-points, bands at 2 k-points): 3.0 min on 16 vCPUs (Intel Xeon).", "Together these used 58 vCPU-minutes."]}}